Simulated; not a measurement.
{"material": "amorphous SiO₂/largely crystalline HfO₂ with an oxide layer of 50% Ga and 50% Sn", "family": "dipole layers between amorphous silica and largely crystalline hafnia", "design": {"dopant": "Sn", "codopant": "Ga", "share": 50}, "added_cations_1e14_per_cm2": {"Ga": 3.63, "Sn": 3.63}, "method": "Learned potentials made this structure. NEP89 quenched the two films, and PET-MAD relaxed them, and then, with every mass set to 25 u, melted the middle of the stack at 5000 K, held it at 3200 K for 4.5 ps, cooled it to 1400 K in 9 ps and then to 100 K, and relaxed it. r²SCAN at 500 eV (PAW, Γ point, dipole correction) then relaxed it for up to 12 steps, towards 0.12 eV/Å. Atoms tagged 0 stayed where the potentials put them, and those tagged 2 moved as one body. The undoped stacks' and crystalline oxides' values were calculated beforehand in the DFT code, with the same PAW files. A threshold shift is the vacuum step of a blank, which is the same stack with a layer of HfO₂, less this stack's.", "check_against_measurements": "This method missed its check: for six elements, differences between mean shifts were 0.32 V off, where 0.25 was allowed and predicting no change gives 0.44. That supports a large change's direction, and not its size. The other quantities are unchecked. No measured shift was compared for Ga. No measured shift was compared for Sn.", "limits": "There is no silicon channel, gate metal or fixed charge, and the layer was put at the interface by hand. The potentials have no explicit long-range electrostatics. PET-MAD's energies favour large dipoles more than r²SCAN's do, so it probably exaggerates differences between layers. The slab's free faces can set its gap. The melt's height is fixed by an assumed volume for each oxide, which the added thickness mostly repeats.", "note": "This is one small glass. Its step scatters from glass to glass by 0.6 to 1.2 V, depending on the layer, so only the mean of many is a prediction. A state's shares are as the DFT code divides it among the atoms, and another division would give other shares.", "zero_of_the_shifts": "The blank only adds HfO₂ to HfO₂, which should shift nothing, yet its vacuum step lies 0.26 ± 0.05 V from that of the stack with no layer, for an unknown cause. So the zero of these shifts is unsure by about that much, and those from the blank were mostly more negative than the measured ones.", "threshold_shift_of_all_cells_V": {"mean": 0.035, "standard_error": 0.071, "cells": 122, "mean_from_the_stack_with_no_layer": 0.296}, "r2SCAN": {"vacuum_step_hafnia_less_silica_eV": -0.813, "slab_gap_eV": 1.517, "highest_filled_state_shares": {"Si": 0.0, "O": 0.93, "Hf": 0.07, "Sn": 0.0, "Ga": 0.0}, "lowest_empty_state_shares": {"Si": 0.01, "O": 0.55, "Hf": 0.02, "Sn": 0.41, "Ga": 0.01}, "threshold_shift_V": -1.053, "largest_force_left_eV_per_angstrom": 0.349, "dopants": {"Ga": {"effective_coordination_number": 4.29, "oxygen_bond_angstrom": 1.877, "share_of_its_oxygens_on_Si": 0.29, "share_of_its_oxygens_on_Hf": 0.71}, "Sn": {"effective_coordination_number": 4.39, "oxygen_bond_angstrom": 1.994, "share_of_its_oxygens_on_Si": 0.53, "share_of_its_oxygens_on_Hf": 0.27}}, "Si_O_Si_bridges": 40, "oxygens_on_one_Si": 16, "O_O_bonds": 0}, "structure_from_the_learned_potentials": {"cell_angstrom": [10.5, 10.5, 29.0], "elements": "Si O O O O Si O Si O O O O O O O O Si O O O O Si Si O Si Si Si Si O O O O O O O O O Si O O O Si Si O O O Si O Si Si Si Si O O Si O O O O O O O Si Si O O Si Si O Si O O O O O O O Hf O O O O O O Hf Hf Hf Hf Hf Hf Hf O O Hf Hf Hf Hf Hf Hf Hf Hf Hf Hf O O O O O Hf O O O Hf O O Hf O O O O O O O O O O O O O Hf O O Hf O O O O O Hf O O O O O Sn Sn Ga O O O O Sn O O O Sn O O O Ga O Ga O O Ga O", "tags": "0000011001100101111111111000100010000001101111100111010010010100111111102211121211121211122221211111122122122111212211122212221222112222111221121111111111111111111111", "positions_angstrom": [[9.438, 1.567, 7.366], [3.667, 6.087, 7.525], [10.252, 8.343, 5.746], [7.912, 2.169, 7.519], [0.241, 3.894, 8.647], [2.872, 9.922, 13.716], [6.765, 2.264, 14.254], [0.986, 3.529, 7.274], [6.335, 0.138, 7.28], [6.959, 5.703, 11.427], [7.364, 0.801, 11.296], [3.45, 8.221, 9.049], [4.907, 9.695, 5.389], [10.072, 0.458, 11.108], [9.073, 8.654, 8.245], [1.058, 4.51, 13.275], [10.238, 5.139, 12.612], [4.608, 1.311, 11.19], [0.135, 5.117, 11.024], [0.148, 1.245, 18.329], [4.248, 9.076, 13.507], [6.377, 6.979, 10.631], [5.872, 3.242, 15.137], [2.88, 0.905, 13.033], [9.872, 4.823, 9.633], [6.342, 1.71, 7.636], [2.511, 9.424, 8.459], [1.383, 8.343, 5.949], [9.238, 1.639, 13.19], [2.467, 2.821, 7.396], [5.47, 8.047, 7.329], [5.261, 2.635, 6.82], [6.231, 7.262, 13.943], [9.355, 0.16, 6.585], [1.267, 4.969, 6.6], [10.402, 2.577, 6.51], [9.43, 6.233, 8.986], [3.481, 10.419, 5.8], [10.253, 1.352, 8.76], [1.662, 10.16, 9.578], [5.456, 6.457, 9.396], [2.72, 5.62, 6.279], [2.851, 9.405, 16.748], [8.517, 4.003, 10.049], [6.04, 1.885, 9.209], [5.411, 7.846, 11.567], [3.15, 1.843, 11.73], [7.583, 8.795, 6.0], [6.082, 9.27, 6.465], [6.127, 1.754, 10.813], [4.917, 7.66, 13.1], [9.15, 7.743, 9.587], [2.229, 6.995, 5.515], [1.694, 9.084, 12.997], [9.071, 9.065, 6.656], [2.196, 9.582, 5.23], [3.359, 3.393, 12.12], [1.453, 8.596, 7.555], [3.56, 4.339, 5.612], [7.614, 7.851, 10.122], [3.37, 10.364, 7.441], [10.178, 8.137, 10.755], [4.518, 7.212, 8.338], [3.714, 2.834, 6.299], [2.878, 10.216, 15.341], [8.768, 4.278, 12.663], [8.773, 0.549, 12.106], [7.664, 4.268, 11.404], [6.487, 3.187, 11.509], [0.687, 0.876, 10.028], [1.833, 1.834, 10.721], [3.457, 1.497, 5.369], [0.174, 9.817, 21.743], [3.678, 2.043, 21.951], [0.311, 3.815, 18.032], [8.691, 9.594, 12.818], [5.275, 8.639, 20.101], [7.177, 0.571, 23.332], [5.443, 3.417, 20.135], [7.172, 9.817, 21.745], [5.221, 2.502, 16.436], [4.415, 3.832, 14.636], [3.657, 1.268, 18.253], [5.424, 6.978, 23.763], [7.14, 4.796, 19.621], [3.676, 0.569, 23.331], [8.809, 2.105, 18.378], [7.13, 10.081, 19.652], [2.98, 4.737, 13.47], [1.925, 8.408, 22.228], [8.925, 3.161, 22.247], [8.923, 4.535, 23.717], [1.926, 1.721, 23.767], [8.713, 7.457, 18.316], [5.425, 8.408, 22.227], [0.264, 10.02, 19.5], [1.87, 2.173, 18.558], [5.478, 2.145, 18.554], [5.372, 7.446, 18.45], [3.504, 5.05, 19.731], [3.488, 10.069, 19.587], [7.174, 5.827, 23.342], [3.674, 5.828, 23.342], [3.612, 3.845, 18.089], [8.924, 6.977, 23.763], [5.423, 9.782, 23.695], [8.321, 7.541, 16.088], [1.923, 4.535, 23.716], [5.426, 3.16, 22.248], [3.481, 6.583, 18.363], [7.033, 8.718, 18.177], [9.82, 9.15, 17.58], [0.174, 5.827, 23.341], [7.034, 6.185, 17.924], [3.673, 4.568, 21.762], [0.176, 0.571, 23.331], [8.961, 3.424, 20.074], [8.886, 0.607, 19.838], [10.463, 6.559, 17.594], [0.174, 4.569, 21.761], [5.424, 4.536, 23.716], [7.175, 4.57, 21.761], [1.904, 8.773, 20.141], [0.175, 2.046, 21.952], [8.928, 9.78, 23.696], [1.924, 6.977, 23.761], [5.381, 0.633, 19.936], [3.675, 7.291, 21.946], [0.174, 7.291, 21.944], [8.925, 8.406, 22.228], [8.879, 5.96, 19.725], [7.164, 3.468, 18.175], [1.927, 3.16, 22.248], [8.926, 1.72, 23.769], [7.174, 7.29, 21.945], [7.177, 2.045, 21.953], [1.896, 0.796, 20.087], [9.021, 1.89, 16.33], [0.169, 4.983, 19.683], [5.428, 1.72, 23.77], [1.926, 9.782, 23.696], [1.772, 5.97, 20.058], [8.994, 8.604, 20.041], [3.67, 9.816, 21.743], [8.666, 2.823, 14.642], [10.331, 8.476, 12.791], [0.306, 7.948, 16.427], [3.773, 6.479, 13.163], [2.205, 7.935, 16.204], [9.951, 6.6, 13.184], [1.859, 9.938, 17.878], [8.513, 9.731, 15.715], [5.415, 5.947, 19.869], [10.286, 8.845, 14.901], [4.191, 9.132, 17.648], [6.79, 6.43, 15.653], [2.378, 5.03, 15.691], [1.868, 2.529, 16.324], [7.097, 0.971, 18.127], [0.688, 4.0, 16.233], [1.921, 3.469, 20.119], [3.497, 3.311, 16.316], [4.976, 6.781, 16.356], [9.812, 4.341, 15.147], [3.179, 6.415, 16.598], [6.921, 4.48, 15.345]]}, "structure_after_r2SCAN": {"cell_angstrom": [10.5, 10.5, 29.0], "elements": "Si O O O O Si O Si O O O O O O O O Si O O O O Si Si O Si Si Si Si O O O O O O O O O Si O O O Si Si O O O Si O Si Si Si Si O O Si O O O O O O O Si Si O O Si Si O Si O O O O O O O Hf O O O O O O Hf Hf Hf Hf Hf Hf Hf O O Hf Hf Hf Hf Hf Hf Hf Hf Hf Hf O O O O O Hf O O O Hf O O Hf O O O O O O O O O O O O O Hf O O Hf O O O O O Hf O O O O O Sn Sn Ga O O O O Sn O O O Sn O O O Ga O Ga O O Ga O", "tags": "0000011001100101111111111000100010000001101111100111010010010100111111102211121211121211122221211111122122122111212211122212221222112222111221121111111111111111111111", "positions_angstrom": [[9.438, 1.567, 7.366], [3.667, 6.087, 7.525], [10.252, 8.343, 5.746], [7.912, 2.169, 7.519], [0.241, 3.894, 8.647], [2.653, 9.906, 13.626], [6.227, 2.153, 14.094], [0.986, 3.529, 7.274], [6.335, 0.138, 7.28], [6.824, 5.654, 11.395], [7.114, 0.61, 11.235], [3.45, 8.221, 9.049], [4.907, 9.695, 5.389], [9.856, 0.26, 11.008], [9.073, 8.654, 8.245], [0.673, 4.279, 13.373], [9.995, 5.035, 12.599], [4.416, 1.307, 11.108], [0.014, 5.057, 11.054], [-0.538, 1.165, 18.144], [3.975, 8.997, 13.379], [6.279, 6.943, 10.604], [5.369, 3.137, 15.031], [2.752, 0.902, 13.0], [9.818, 4.798, 9.609], [6.342, 1.71, 7.636], [2.511, 9.424, 8.459], [1.383, 8.343, 5.949], [8.971, 1.643, 12.93], [2.467, 2.821, 7.396], [5.47, 8.047, 7.329], [5.261, 2.635, 6.82], [5.822, 7.039, 13.827], [9.355, 0.16, 6.585], [1.267, 4.969, 6.6], [10.402, 2.577, 6.51], [9.43, 6.233, 8.986], [3.481, 10.419, 5.8], [10.253, 1.352, 8.76], [1.623, 10.108, 9.592], [5.424, 6.385, 9.357], [2.72, 5.62, 6.279], [2.422, 9.279, 16.551], [8.426, 4.005, 9.977], [5.964, 1.859, 9.183], [5.257, 7.803, 11.489], [2.968, 1.819, 11.677], [7.583, 8.795, 6.0], [6.082, 9.27, 6.465], [5.959, 1.674, 10.766], [4.582, 7.561, 12.944], [9.066, 7.719, 9.571], [2.229, 6.995, 5.515], [1.393, 9.157, 12.96], [9.071, 9.065, 6.656], [2.196, 9.582, 5.23], [3.112, 3.397, 11.998], [1.453, 8.596, 7.555], [3.56, 4.339, 5.612], [7.523, 7.815, 10.097], [3.37, 10.364, 7.441], [10.013, 8.074, 10.825], [4.518, 7.212, 8.338], [3.714, 2.834, 6.299], [2.657, 10.185, 15.244], [8.533, 4.225, 12.616], [8.553, 0.416, 11.981], [7.515, 4.22, 11.3], [6.398, 3.088, 11.446], [0.562, 0.757, 10.032], [1.604, 1.769, 10.769], [3.457, 1.497, 5.369], [-0.514, 9.691, 21.63], [2.99, 1.917, 21.838], [-0.165, 3.798, 17.869], [8.487, 9.572, 12.938], [4.592, 8.516, 19.984], [6.489, 0.445, 23.218], [4.769, 3.294, 19.992], [6.485, 9.691, 21.631], [4.678, 2.337, 16.279], [3.925, 3.762, 14.536], [2.971, 1.045, 18.075], [4.737, 6.852, 23.649], [6.536, 4.637, 19.501], [2.988, 0.443, 23.217], [8.124, 1.924, 18.38], [6.428, 9.944, 19.574], [2.607, 4.692, 13.322], [1.237, 8.282, 22.114], [8.238, 3.035, 22.134], [8.236, 4.409, 23.603], [1.239, 1.595, 23.654], [8.121, 7.375, 18.222], [4.738, 8.282, 22.114], [-0.424, 9.957, 19.475], [1.227, 2.083, 18.388], [4.781, 2.007, 18.429], [4.764, 7.307, 18.338], [2.888, 4.89, 19.611], [2.859, 9.928, 19.519], [6.487, 5.702, 23.228], [2.987, 5.702, 23.228], [3.032, 3.622, 17.962], [8.237, 6.851, 23.649], [4.736, 9.656, 23.581], [7.6, 7.766, 15.931], [1.235, 4.409, 23.603], [4.738, 3.034, 22.135], [2.876, 6.401, 18.212], [6.392, 8.561, 18.138], [9.088, 9.189, 17.53], [-0.513, 5.701, 23.227], [6.516, 6.071, 17.678], [2.985, 4.442, 21.649], [-0.512, 0.445, 23.217], [8.3, 3.277, 19.929], [8.2, 0.529, 19.812], [9.928, 6.658, 17.537], [-0.514, 4.443, 21.647], [4.737, 4.41, 23.602], [6.488, 4.444, 21.648], [1.204, 8.685, 19.966], [-0.512, 1.92, 21.838], [8.24, 9.654, 23.582], [1.236, 6.851, 23.647], [4.693, 0.532, 19.836], [2.988, 7.165, 21.832], [-0.514, 7.165, 21.83], [8.238, 8.281, 22.114], [8.251, 5.824, 19.566], [6.53, 3.305, 18.04], [1.239, 3.034, 22.134], [8.238, 1.594, 23.656], [6.487, 7.165, 21.831], [6.489, 1.92, 21.839], [1.219, 0.671, 19.868], [8.229, 1.081, 15.866], [-0.416, 4.877, 19.587], [4.74, 1.594, 23.656], [1.238, 9.656, 23.582], [1.175, 5.855, 19.948], [8.342, 8.5, 19.932], [2.983, 9.69, 21.629], [8.144, 2.569, 14.405], [10.114, 8.384, 12.824], [0.095, 8.126, 16.69], [3.378, 6.437, 12.937], [1.853, 7.821, 15.901], [9.809, 6.496, 13.238], [1.118, 9.616, 17.455], [8.342, 9.616, 15.656], [4.84, 5.805, 19.691], [9.995, 8.79, 14.972], [3.603, 9.011, 17.624], [6.253, 6.326, 15.585], [1.88, 4.876, 15.577], [1.31, 2.364, 16.16], [6.437, 0.812, 18.035], [0.241, 3.904, 16.059], [1.275, 3.344, 19.983], [2.95, 3.136, 16.154], [4.436, 6.72, 16.222], [9.129, 3.958, 15.291], [2.667, 6.279, 16.435], [6.402, 4.371, 15.244]]}, "run_times": ["melt and quench of 2 cells with the learned potential PET-MAD, 64 runs (166 atoms): 2,485 to 5,979 s each on 4 vCPUs (AMD EPYC, Intel Xeon).", "r²SCAN relaxation, 128 runs (166 atoms): 150 to 1,558 s each on 16 vCPUs (AMD EPYC, Intel Xeon).", "HSE06 single point, 4 runs (166 atoms): 434 to 637 s each on 16 vCPUs (AMD EPYC)."]}